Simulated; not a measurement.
{"formula": "Cs3K2IrO6", "space_group": "C2/m", "property": "band gap", "method": {"name": "HSE06, without phonons or spin–orbit coupling", "program": "dft", "known_error": "In our one test on a magnet of a 4d or 5d metal HSE06's gap was about 2 eV wider than the measured one, and in 44 magnetic insulators of 3d metals it missed by 0.7 eV on average."}, "notes": ["HSE06 with spin–orbit coupling isn't set up here for magnets.", "Spin–orbit coupling, which is left out, may change this gap.", "An atomic sphere holds only a third to three quarters of a 4d or 5d ion's spin.", "The remaining notes are on the crystal's structure and ground state.", "Without a U, r²SCAN can turn an insulating oxide or halide with moments into a metal.", "The magnetic orders were compared without spin–orbit coupling, which is strong on Ir, and can change which is lowest.", "r²SCAN can give a metal moments that are too large, or that the real one lacks, and can choose the wrong order."], "caution": "Some of these results are doubtful; see the notes after them.", "values": {"band_gap_eV": 0.97, "gap_type": "direct", "valence_top_at": "Γ", "conduction_bottom_at": "Γ", "least_direct_gap_eV": 0.97, "band_gap_with_spin_orbit_eV": null, "sizes_of_the_largest_moments_within_atomic_spheres_μB": {"Ir": 0.8, "O": 0.24}}, "structure": {"cell": {"a": 6.543, "b": 11.291, "c": 6.698, "beta": 109.01}, "sites": [["Cs", "2a", 0, 0, 0], ["Cs", "4g", 0, 0.3295, 0], ["K", "4h", 0, 0.1662, 0.5], ["Ir", "2d", 0, 0.5, 0.5], ["O", "4i", 0.3188, 0, 0.6804], ["O", "8j", 0.1803, 0.3798, 0.6715]], "relaxed_in": "r²SCAN", "starting_structure": "a calculated one from the Alexandria database"}, "ground_state": {"method": "r²SCAN", "program": "dft", "energy_above_hull_meV_per_atom": 18, "band_gap_eV": 0.0, "band_gap_with_spin_orbit_eV": 0.0, "magnetic_order": "ferromagnetic", "kind_of_order_is_decided_in_this_method": false}, "notes_on_the_results": {"notes": ["Both edges belong to the majority spin.", "HSE06 can hold up moments and open a false gap in a compound of a 4d or 5d metal that is really a metal, as many ruthenates and molybdates are.", "The structure was relaxed as a metal's, since r²SCAN leaves it no gap.", "The remaining notes are on the crystal's structure and ground state.", "The magnetic order is undecided, since the lowest states are too close to rank with confidence.", "Spin–orbit coupling takes the ground state's density of states at the Fermi level from 0.50 to 0.38 per eV per atom."]}, "run_times": {"this_property": ["HSE06 single point with band energies, 3 runs (12 atoms, 4×4×4 k-mesh, spin-polarised): from 30 s (bands at 5 k-points) to 88 s (bands at 11 k-points) on 16 vCPUs, summing to 2.8 min.", "PBEsol+U single point, 4 runs (12 atoms, 18 k-points, spin-polarised): 11 to 13 s each on 4 vCPUs (Intel Xeon), summing to 48 s.", "PBEsol+U search for the lowest filling of the orbitals (12 atoms, 18 k-points, spin-polarised, light settings): 78 s on 4 vCPUs (Intel Xeon).", "Together these used 53 vCPU-minutes."]}}